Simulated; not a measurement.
{"formula": "InGa3N4", "space_group": "Cm", "property": "vacancy", "of": {"defect": "N vacancy", "site": ["N", "2a", 0.4265, 0, 0.7427], "charge": 0}, "method": {"name": "r²SCAN supercell, relaxed in a fixed cell", "program": "dft", "known_error": "In 25 pure metals the vacancy's energy was 0.3 eV from the measured one on average and up to 1.1 eV off, and five vacancies other than O's in compounds with a gap were 0.2 to 1.1 eV too low; no alloy or metallic compound was checked, and of magnetic compounds only two oxides, whose O vacancies were 0.3 and 0.9 eV too high."}, "notes": ["It is in a supercell of 80 atoms that repeats every 10.2 Å.", "In the compound the chemical potential of N is at most its element's, and wherever it is lower, the vacancy costs less by as much.", "This functional tends to spread electrons that may really be localised, with a distortion and a deep level, and no starting structure was made to localise one.", "Only the neutral defect was calculated, though in a crystal with a gap a charged one may cost less.", "An element's sites are numbered in the order in which the structure lists them.", "The remaining notes are on the crystal's structure and ground state.", "The gap in r²SCAN is typically 20 to 30% too narrow, by our tests."], "values": {"formation_energy_with_its_atom_put_in_its_element_eV": 1.64, "the_same_with_no_atom_moved_eV": 2.1, "element_as": "N₂ molecules", "change_of_net_moment_muB": null}, "structure": {"cell": {"a": 12.063, "b": 3.266, "c": 5.681, "beta": 117.8}, "sites": [["In", "2a", 0, 0, 0], ["Ga", "2a", 0.2459, 0, 0.5812], ["Ga", "2a", 0.4981, 0, 0.5038], ["Ga", "2a", 0.7542, 0, 0.0913], ["N", "2a", 0.1994, 0, 0.1997], ["N", "2a", 0.4265, 0, 0.7427], ["N", "2a", 0.6864, 0, 0.6925], ["N", "2a", 0.9374, 0, 0.2919]], "relaxed_in": "r²SCAN", "starting_structure": "an ordered model of a disordered alloy, made by putting other elements into a structure from the Materials Project or the Crystallography Open Database and relaxing it with the learned potential PET-OMat"}, "ground_state": {"method": "r²SCAN", "program": "dft", "energy_above_hull_meV_per_atom": 55, "magnetic_order": "none"}, "notes_on_the_results": {"notes": ["Of the sites that DFT relaxed, the cheapest is N2. In the unrelaxed cell, electrons or holes crowd the bands, for which our own rough estimate has taken 0.84 eV off. Without such corrections, relaxing gains 0.60 eV.", "Relaxing moves the nearest atoms: 2 Ga by 0.09 Å outwards on average; 2 In by 0.27 Å inwards on average. The only distance that shortens by 0.4 Å or more, to under 3.6 Å, is In–In, from 3.27 to 2.82 Å.", "It has no moment in this cell, where both spins share an odd number of electrons equally, though a lone vacancy would have at least one unpaired. A state with 0.8 μB lies 0.08 eV lower in this cell. It was set aside, since it lies higher once each has its estimated correction for band filling. That estimate is rough for such a vacancy, so its moment is unsure. The crystal's gap in r²SCAN is 1.39 eV, and the vacancy leaves 1.0 electrons in the conduction band or near it. Electrons or holes crowd the band of so small a cell, and an estimate of that, 0.71 eV, has been taken off the energy. Even so, the vacancy's energy can lie 0.5 eV from a lone one's.", "A learned potential (PET-OMat) gave DFT its first guesses, and found no other low minimum by pushing the atoms around this vacancy. Also relaxed: N4, 0.76 eV higher (its largest move is In's 0.40 Å and its highest filled level lies about 2.1 eV above the valence band); N1, 0.86 eV higher (its largest move is In's 0.39 Å and its highest filled level lies about 2.1 eV above the valence band). A further site was relaxed only with that potential, which puts N3 higher, though it can misrank them."]}, "run_times": {"this_property": ["The learned potential PET-OMat, relaxations of a supercell with a vacancy (79 atoms, 4 defect positions): 43 s on 16 vCPUs (AMD EPYC).", "r²SCAN relaxation in a fixed cell, 11 runs (9 k-points): from 29 s (79 atoms, 4 steps) to 50 s (79 atoms, spin-polarised, 3 steps) on 16 vCPUs (AMD EPYC), summing to 7.5 min.", "r²SCAN single point, 14 runs (79 atoms): from 21 s (9 k-points) to 83 s (3×3×3 k-mesh) on 16 vCPUs (AMD EPYC), summing to 11 min.", "r²SCAN single point, 2 runs (8 atoms): 11 s (90 k-points) and 17 s (270 k-points) on 4 vCPUs (Intel Xeon).", "Together these used 5.1 vCPU-hours.", "Its runs, timed or not, include those on the perfect crystal, but not any shared ones behind its element's energy."]}}